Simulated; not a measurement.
{"formula": "Al2S2ICl", "space_group": "Cm", "property": "spin–orbit splittings at the band edges", "method": {"name": "r²SCAN with spin–orbit coupling", "program": "dft", "known_error": "In our tests on 11 semiconductors with no atom heavier than tellurium, r²SCAN's split-off energies were typically 5% under the measured ones (in Carrier and Wei, arXiv:cond-mat/0403409), while its gaps are usually too narrow, and its spin splittings have had only one test against measurement (Sakano et al., arXiv:1205.3005)."}, "notes": ["The bands, and so the gap, were made self-consistent with spin–orbit coupling, with no atom moved.", "Coordinates of k are in the reciprocal axes of the conventional cell.", "The remaining notes are on the crystal's structure and ground state.", "The gap in r²SCAN+rVV10 is typically 20 to 30% too narrow, by our tests."], "caution": "The crystal's structure or ground state is in some doubt; see the notes after the results.", "values": {"r²SCAN_gap_without_the_coupling_eV": 2.3, "r²SCAN_gap_with_the_coupling_eV": 2.24, "valence_top_at": "near k = (0.08, 0, 0)", "conduction_bottom_at": "near k = (0.5, 0, 0.04)", "valence_spin_splitting_meV": 3, "valence_spin_splitting_coefficient_α_eV_Å": 0.11, "conduction_spin_splitting_meV": 2}, "structure": {"cell": {"a": 14.217, "b": 3.743, "c": 6.861, "beta": 115.02}, "sites": [["Al", "2a", 0, 0, 0], ["Al", "2a", 0.3518, 0, 0.09], ["S", "2a", 0.5302, 0, 0.2134], ["S", "2a", 0.8198, 0, 0.8758], ["I", "2a", 0.2875, 0, 0.3719], ["Cl", "2a", 0.0608, 0, 0.7693]], "relaxed_in": "r²SCAN+rVV10", "starting_structure": "a calculated one from the Open Quantum Materials Database"}, "ground_state": {"method": "r²SCAN+rVV10", "program": "dft", "energy_above_hull_meV_per_atom": 46, "magnetic_order": "none"}, "notes_on_the_results": {"notes": ["Without the coupling, neither edge is a threefold level that lies clear of the other bands, so no split-off energy is given.", "Spins at the valence edge: the band's two branches lie 3.1 meV apart. The edge lies 0.041 Å⁻¹ from Γ, where time reversal makes them meet, and under 1 meV higher than the band there. Near Γ they part by 2αk, with a linear coefficient α of 0.11 eV Å along [0 1 0], under 0.05 roughly along [1 0 2], and next to nothing at right angles to both. The edge was found in a direction in which α is under 0.05 eV Å. The spins mix Rashba's pattern with Dresselhaus's. Their component along any one axis makes up at most 85% of their squared length, with each direction of k weighted by its splitting squared. Rashba's pattern makes up 67% of the spins' squared length, with the same weights.", "Spins at the conduction edge: the band's two branches lie 1.6 meV apart. The edge is a valley away from the k-points at which time reversal makes them meet, so it has no linear coefficient.", "The remaining notes are on the crystal's structure and ground state.", "The crystal's relaxation moved far from the starting structure."]}, "run_times": {"this_property": ["r²SCAN single point, 2 runs (6 atoms): 4 s (60 k-points) and 15 s (240 k-points) on 4 vCPUs.", "r²SCAN single point with band energies, 3 runs (6 atoms, 60 k-points): from 5 s (bands at 27 k-points) to 10 s (bands at 112 k-points) on 4 vCPUs (AMD EPYC), summing to 20 s.", "r²SCAN+SOC single point with band energies (6 atoms, 60 k-points, with a search for the band edges over many further k-points): 24 s on 16 vCPUs (Intel Xeon).", "Together these used 9.0 vCPU-minutes."]}}